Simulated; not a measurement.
{"formula": "Sr2MnSbO6", "space_group": "I4/m", "property": "magnetic ordering temperature, exchange couplings and magnons", "method": {"name": "r²SCAN+U (U = 1.7 eV on Mn) fit to collinear orders' energies, with a classical Monte Carlo", "program": "The DFT code and UppASD 6.0.2", "known_error": "On oxides and fluorides with a U it was mostly too low, and came within a quarter of the measured ordering temperature for 7 of 9 in our first test but only 1 of 11 in a second, where it gave 0.1 to 2 times the measured one, and it was far too high for a ferromagnetic iodide."}, "notes": ["The couplings are from the energies of collinear orders, with the relaxed crystal held. 14 runs were made, in cells of up to 40 atoms. The k-meshes have 36 to 90 points.", "The magnons are from linear spin-wave theory without anisotropy.", "The Curie–Weiss temperature is much rougher than an ordering temperature, and can have the wrong sign where couplings compete.", "A coupling's neighbours are the number of such pairs that an atom of its first site has, on average.", "With the same couplings, quantum spins S would have mean-field and Curie–Weiss temperatures (S + 1)/S times as large as these classical ones.", "With a U the couplings and magnons may still be too strong. Classical spins order too low, which can hide that in the temperature.", "The values leave out spin–orbit coupling.", "The remaining notes are on the crystal's structure and ground state.", "In our tests on oxides, the gap in r²SCAN with a U missed measured ones by 0.5 eV on average, and was about as often too wide as too narrow.", "r²SCAN+U can choose the wrong magnetic order, or give one to a crystal that really has none."], "caution": "Some of these results are doubtful; see the notes after them.", "structure": {"cell": {"a": 5.459, "c": 8.385}, "sites": [["Sr", "4d", 0, 0.5, 0.25], ["Mn", "2a", 0, 0, 0], ["Sb", "2b", 0, 0, 0.5], ["O", "4e", 0, 0, 0.2665], ["O", "8h", 0.1999, 0.2915, 0]], "relaxed_in": "r²SCAN+U (U = 1.7 eV on Mn)", "starting_structure": "a calculated one from the Materials Project"}, "values": {"curie_temperature_K": 53, "mean_field_temperature_K": 66, "curie_weiss_temperature_K": 66, "model_keeps_the_order": true, "magnon_bandwidth_meV": 11, "spin_wave_stiffness_meV_Å2": 44, "exchange_stiffness_pJ_per_m": 0.57, "mean_spins_with_what_they_induce_μB": {"Mn": 4.0}, "chief_couplings": [{"pair": "Mn–Mn", "distance_Å": 5.46, "neighbours": 4, "J_meV": 1.45}, {"pair": "Mn–Mn", "distance_Å": 5.7, "neighbours": 8, "J_meV": 1.4}]}, "ground_state": {"method": "r²SCAN+U", "program": "dft", "energy_above_hull_meV_per_atom": 0, "magnetic_order": "ferromagnetic"}, "notes_on_the_results": {"notes": ["They are fitted to E = −Σ J e·e over pairs of unit vectors, so a positive J favours parallel spins. There are 4 couplings, out to 8.4 Å, which take in those of longer bonds. Of the couplings, 2 are too small to tell from none, and taken as none. The fit misses the energies by 0.37 meV per spin, where those energies span 12 meV per spin. So large a misfit could hide weak couplings that matter, so the results are rough.", "All of one atom's couplings add up to: Mn +17.0 meV.", "In the model this order is stable against every small turn, so no spiral, canting or other order lies lower.", "The remaining notes are on the crystal's structure and ground state.", "The gap depends on the magnetic order: on the k-points of the final runs in r²SCAN+U, an order with opposed spins at +8.4 meV per Mn has a gap about 0.5 eV wider than the given order's."]}, "run_times": {"this_property": ["r²SCAN+U single point, 12 runs (spin-polarised): from 8 s (20 atoms, 72 k-points) to 32 s (40 atoms, 54 k-points) on 16 vCPUs (AMD EPYC), summing to 3.5 min.", "r²SCAN+U single point, 2 runs (20 atoms, 72 k-points, spin-polarised): 25 to 27 s each on 4 vCPUs (AMD EPYC).", "UppASD, classical Heisenberg Monte Carlo temperature scan with the model's ground state and spin waves (1 spin and 6 couplings per cell, supercells of some thousands of spins): 25 s on 16 vCPUs (AMD EPYC).", "Together these used 67 vCPU-minutes."]}}